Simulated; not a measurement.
{"formula": "Ba6Mn5O15", "space_group": "R32", "property": "electric field gradients and quadrupole couplings", "method": {"name": "r²SCAN+U (U = 1.7 eV on Mn)", "program": "dft", "known_error": "In our tests on 74 crystals, none a known magnet or with a U, 83 quadrupole couplings lay typically 10% from the measured ones, but small ones can be far off, and in four salts with nearly degenerate d orbitals Fe's Mössbauer splittings were mostly 1.6 to 3 times too large."}, "notes": ["The gradients are for atoms at rest. Vzz is the tensor's principal value of largest size. A coupling is the size of eQVzz/h, for the isotope's tabulated quadrupole moment Q (Stone, IAEA, INDC(NDS)-0833, 2021). A site's number counts its element's sites in the structure's order.", "The gradients are those of the magnetic state, whose order, uneven filling of the orbitals or slight distortion can give a site a gradient or an asymmetry that the structure's symmetry forbids. Where it makes a site's atoms differ, the largest is given. An NQR line leaves out the hyperfine field of that order, which would split it.", "The remaining notes are on the crystal's structure and ground state.", "In our tests on oxides, the gap in r²SCAN with a U missed measured ones by 0.5 eV on average, and was about as often too wide as too narrow.", "r²SCAN+U can choose the wrong magnetic order, or give one to a crystal that really has none."], "structure": {"cell": {"a": 10.062, "c": 12.893}, "sites": [["Ba", "9d", 0.6467, 0, 0], ["Ba", "9e", 0.3325, 0, 0.5], ["Mn", "3a", 0, 0, 0], ["Mn", "6c", 0, 0, 0.2069], ["Mn", "6c", 0, 0, 0.4041], ["O", "9e", 0.8548, 0, 0.5], ["O", "18f", 0.007, 0.8532, 0.1257], ["O", "18f", 0.0072, 0.1516, 0.6861]], "relaxed_in": "r²SCAN+U (U = 1.7 eV on Mn)", "starting_structure": "a guess, made by putting other elements into another crystal's structure, and relaxing or resizing it with learned potentials"}, "values": {"sites": {"Ba1": {"Vzz_1e21_V_per_m2": 4.65, "asymmetry": 0.13, "isotope": "137Ba", "quadrupole_coupling_size_MHz": 26.6, "highest_NQR_line_MHz": 13.3}, "Ba2": {"Vzz_1e21_V_per_m2": 12.9, "asymmetry": 0.62, "isotope": "137Ba", "quadrupole_coupling_size_MHz": 73.7, "highest_NQR_line_MHz": 39.1}, "Mn1": {"Vzz_1e21_V_per_m2": -5.38, "asymmetry": 0.0, "Vzz_axis": "along c", "isotope": "55Mn", "quadrupole_coupling_size_MHz": 43.0, "highest_NQR_line_MHz": 12.9}, "Mn2": {"Vzz_1e21_V_per_m2": -1.32, "asymmetry": 0.0, "Vzz_axis": "along c", "isotope": "55Mn", "quadrupole_coupling_size_MHz": 10.5, "highest_NQR_line_MHz": 3.16}, "Mn3": {"Vzz_1e21_V_per_m2": -1.51, "asymmetry": 0.0, "Vzz_axis": "along c", "isotope": "55Mn", "quadrupole_coupling_size_MHz": 12.1, "highest_NQR_line_MHz": 3.62}, "O1": {"Vzz_1e21_V_per_m2": -6.54, "asymmetry": 0.03, "isotope": "17O", "quadrupole_coupling_size_MHz": 4.05, "highest_NQR_line_MHz": 1.21}, "O2": {"Vzz_1e21_V_per_m2": 6.5, "asymmetry": 0.31, "isotope": "17O", "quadrupole_coupling_size_MHz": 4.02, "highest_NQR_line_MHz": 1.18}, "O3": {"Vzz_1e21_V_per_m2": -6.47, "asymmetry": 0.33, "isotope": "17O", "quadrupole_coupling_size_MHz": 4.0, "highest_NQR_line_MHz": 1.18}}}, "ground_state": {"method": "r²SCAN+U", "program": "dft", "energy_above_hull_meV_per_atom": 1, "magnetic_order": "antiferromagnetic"}, "notes_on_the_results": {"notes": ["By Löwdin's projections, Mn1's d orbitals hold 5.25 electrons, and dxy + dx²−y² − (dxz + dyz)/2 − dz² is −0.03, with z along the axis of Vzz; Mn2's d orbitals hold 5.05 electrons, and dxy + dx²−y² − (dxz + dyz)/2 − dz² is 0.00, with z along the axis of Vzz; Mn3's d orbitals hold 5.05 electrons, and dxy + dx²−y² − (dxz + dyz)/2 − dz² is 0.00, with z along the axis of Vzz. These counts move charge from anions to cations, so they compare only between sites with like neighbours, and to about 0.03 electron. A positive imbalance makes Vzz more positive, but uneven p orbitals, which aren't counted, often outweigh it."]}, "run_times": {"this_property": ["r²SCAN+U single point with electric field gradients (52 atoms, 4×4×4 k-mesh, spin-polarised): 1.8 min on 16 vCPUs (AMD EPYC).", "r²SCAN+U single point (52 atoms, 4×4×4 k-mesh, spin-polarised): 2.1 min on 16 vCPUs (AMD EPYC).", "Together these used 62 vCPU-minutes."]}}